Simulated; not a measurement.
{"formula": "MnMoO4", "space_group": "P-1", "property": "relaxed structure and ground state", "method": {"name": "PBEsol", "program": "VASP 6.6.1", "in_general": "The crystal is relaxed with density functional theory in VASP, a plane-wave PAW code, using PBEsol, a GGA functional, with spin. DFT starts from a learned potential's guess (PET-MAD or PET-OMat) where that lies near the starting structure, and from the starting structure too where the guess goes far. A few collinear magnetic orders are tried wherever a moment survives, and the relaxation keeps the starting symmetry unless such an order lowers it. All this is at 0 K, for perfectly ordered crystals, without zero-point energy, spin–orbit coupling, a Hubbard U or long-range dispersion forces. VASP gives the energies, forces and stresses, and our own optimiser moves the atoms and the cell, with the stress corrected for the finite cutoff."}, "structure": {"cell": {"a": 6.936, "b": 7.018, "c": 7.092, "alpha": 77.67, "beta": 76.2, "gamma": 84.65}, "sites": [["Mn", "2i", 0.1957, 0.3225, 0.4901], ["Mn", "2i", 0.1995, 0.7104, 0.1375], ["Mo", "2i", 0.246, 0.2505, 0.9997], ["Mo", "2i", 0.2565, 0.7751, 0.5987], ["O", "2i", 0.1233, 0.3142, 0.7936], ["O", "2i", 0.1294, 0.6505, 0.4629], ["O", "2i", 0.1603, 0.7212, 0.8589], ["O", "2i", 0.1955, 0.0072, 0.1115], ["O", "2i", 0.2053, 0.4021, 0.1865], ["O", "2i", 0.2253, 0.0271, 0.5159], ["O", "2i", 0.4937, 0.3068, 0.448], ["O", "2i", 0.4988, 0.732, 0.1063]], "relaxed_in": "PBEsol", "starting_structure": "a measured one from the Crystallography Open Database", "before_relaxation": {"space_group": "C2/m", "cell": {"a": 10.469, "b": 9.516, "c": 7.143, "beta": 106.28}, "sites": [["Mn", "4g", 0, 0.183, 0], ["Mn", "4i", 0.2047, 0, 0.3613], ["Mo", "4h", 0, 0.2516, 0.5], ["Mo", "4i", 0.2707, 0, 0.905], ["O", "4i", 0.1413, 0, 0.0365], ["O", "4i", 0.2029, 0, 0.6534], ["O", "8j", 0.0416, 0.1545, 0.3096], ["O", "8j", 0.1355, 0.3496, 0.0302], ["O", "8j", 0.1369, 0.3548, 0.6083]]}}, "values": {"volume_Å3_per_atom": 13.63, "density_g_per_cm3": 4.36, "formation_energy_eV_per_atom": -1.819, "band_gap_eV": 1.16, "least_direct_gap_eV": 1.16, "magnetic_order": "antiferromagnetic", "net_spin_moment_μB_per_formula_unit": 0.0, "largest_atomic_spin_moment_μB": 3.85}, "measured": ["The calculation began from the structure of COD 1527061 (Abrahams and Reddy, Journal of Chemical Physics 43, 2533, 1965)."], "notes_on_the_results": {"notes": ["Relaxed MnMoO₄: space group P-1, 24 atoms in the primitive cell, 13.63 Å³ per atom, 4.36 g/cm³", "The crystal began in space group C2/m with 24 atoms in the primitive cell, and lost some of that symmetry.", "Neighbours: Mn1 and Mn2 have 6 O at 2.01 to 2.28 Å [MnO₆ octahedron, uneven bonds, angles 77 to 106°]. Mo1 and Mo2 have 4 O at 1.75 to 1.84 Å [MoO₄ tetrahedron, angles 103 to 121°]. O1 and O5 have 1 Mo at 1.82 to 1.83 Å and 2 Mn at 2.08 to 2.19 Å. O2 has 1 Mo at 1.84 Å and 3 Mn (2 at 2.20 and 1 at 2.28 Å). O3, O4, O6, O7 and O8 have 1 Mo at 1.75 to 1.78 Å and 1 Mn at 2.01 to 2.05 Å (Mo–O–Mn 149 to 165°). The shortest Mn–Mn distance is 3.28 Å, Mn–Mo 3.42 Å and Mo–Mo 3.93 Å.", "Formation energy: −1.819 eV per atom, from α-Mn (space group I-43m, taken as ferrimagnetic, unlike the real metal), bcc Mo (space group Im-3m) and O₂ molecules.", "Magnetism: antiferromagnetic, with no net moment. Spins are opposed in all of the Mn1–Mn2 pairs at 3.28 Å and in none at 3.31 Å. The spins form (102) layers 1.2 Å apart, three up and three down. The moments within atomic spheres, whose radii are about 0.4 of each atom's shortest bond and so grow with it, are Mn1 ±3.82, Mn2 ±3.85 μB.", "This is the lowest state found from 14 collinear starts. On the structure relaxed from parallel spins, rougher runs with fewer k-points give the states these energies in meV per Mn, by the share of Mn–Mn pairs that are opposed: half at 3.32 Å, all at 5.07 Å and none at 5.21 Å, −34; this order (half at 3.32 Å, half at 5.07 Å and all at 5.21 Å), −33; all at 3.32 Å, none at 5.07 Å and all at 5.21 Å, −32; none at 3.32 Å, all at 5.07 Å and none at 5.21 Å, −32; parallel, 0. With each relaxed and with the full k-points, this state lies 38 meV per Mn below parallel spins. The order that is lowest in the list ends 4.7 meV per Mn above this one. The list leaves out further states, from −30 up.", "Band gap (PBEsol): 1.16 eV, direct. That is in the zone of the magnetic cell, which is twice as large as the crystal's primitive cell and folds its bands."]}, "run_times": {"this_calculation": ["The learned potential PET-OMat, first guess at the structure, which DFT may not use (24 atoms): 8 s on 4 vCPUs (AMD EPYC).", "VASP, PBEsol single point, 24 runs (spin-polarised): from 1.8 min (24 atoms, 18 k-points, light settings) to 42 min (48 atoms, 48 k-points) on 32 vCPUs, summing to 4.2 h.", "The learned potential PET-OMat, finite-difference Hessian to precondition DFT's relaxation, 4 runs: from 15 s (24 atoms) to 22 s (48 atoms) on 4 vCPUs (AMD EPYC), summing to 74 s.", "VASP, PBEsol relaxation, 4 runs (spin-polarised): from 7.0 min (24 atoms, 18 k-points, 6 steps) to 91 min (48 atoms, 8 k-points, 15 steps) on 32 vCPUs, summing to 2.2 h.", "VASP, PBEsol single point with band energies (48 atoms, 48 k-points, bands at 121 k-points, spin-polarised): 3.8 h on 32 vCPUs (AMD EPYC).", "Together these used 329 vCPU-hours."]}}